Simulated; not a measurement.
{"formula": "K3Sr3OsO8", "space_group": "R-3m", "property": "relaxed structure and formation energy", "method": {"name": "r²SCAN", "program": "dft", "known_error": "On oxides and halides in our tests, it missed measured formation enthalpies by 0.07 eV per atom and volumes by 1% on average. Its competing phases and elements may have used any of our builds. Put on one zero, their energies agreed within 0.13 meV per atom in nine of ten, but about one magnetic run in fifty ended in another state."}, "notes": ["A learned potential took the relaxation's first steps, and DFT finished it. No distortion of lower symmetry was looked for, except any that an order of spins or orbitals brings, so the crystal may be unstable against one.", "The values with spin–orbit coupling rest on a further run, with no atom moved and the spins started along c. All the others leave it out.", "The hull is built from a list of measured and predicted phases of these elements, in the same method. Most of those were relaxed by a learned potential and then loosely by DFT, which in a few left the potential's cell as it was.", "In our tests the cohesive energies of 22 transition metals missed by 0.4 eV per atom on average, and a compound carries its elements' errors in proportion.", "A label such as O1 counts that element's sites, in the structure's order.", "The formation energy is relative to bcc K, fcc Sr (ferromagnetic in r²SCAN, unlike the real metal; the moments lower that metal by about 8 meV per Sr atom), hcp Os and O₂ molecules.", "Our list of phases has no other structure of this formula, so none was compared.", "Without a U, r²SCAN can turn an insulating oxide or halide with moments into a metal.", "The magnetic orders were compared without spin–orbit coupling, which is strong on Os, and can change which is lowest.", "r²SCAN can give a metal moments that are too large, or that the real one lacks, and can choose the wrong order."], "caution": "Some of these results are doubtful; see the notes after them.", "values": {"formation_energy_eV_per_atom": -2.077, "energy_above_hull_meV_per_atom": 69, "cohesive_energy_eV_per_atom": 4.66, "band_gap_eV": 0.0, "states_at_fermi_level_per_eV_per_atom": 0.16, "unenhanced_sommerfeld_coefficient_mJ_per_K2_per_mol_of_atoms": 0.37, "density_g_per_cm3": 4.25, "volume_Å3_per_atom": 18.18, "magnetic_order": "ferromagnetic", "kind_of_order_is_decided_in_this_method": false, "net_moment_μB_per_formula_unit": 1.0, "formation_energy_with_spin_orbit_eV_per_atom": -2.08, "band_gap_with_spin_orbit_eV": 0.0, "states_at_fermi_level_with_spin_orbit_per_eV_per_atom": 0.27, "dimensions_of_bonding": 3, "is_polar": false, "nearest_neighbours_Å": {"Os–O": 1.91, "Sr–O": 2.41, "K–O": 2.75}, "neighbours": {"K": "6 O (4 at 2.75 and 2 at 2.76 Å)", "Sr": "6 O (2 at 2.41 and 4 at 2.57 Å)", "Os": "6 O at 1.91 Å [OsO₆ octahedron]", "O1": "3 Sr at 2.41 Å and 3 K at 2.76 Å", "O2": "1 Os at 1.91 Å, 2 Sr at 2.57 Å and 2 K at 2.75 Å"}, "shortest_distances_of_other_pairs_Å": {"K–K": 3.57, "Sr–Sr": 3.57, "Sr–Os": 3.57, "K–Sr": 3.71, "K–Os": 3.71}, "lowest_mixture_of_other_formulas": [{"formula": "K3OsO5", "space_group": "P3_121", "share_of_atoms": 0.6, "formation_energy_eV_per_atom": -1.593, "structure_is_by_analogy": true}, {"formula": "SrO", "space_group": "Fm-3m", "share_of_atoms": 0.4, "formation_energy_eV_per_atom": -2.976, "structure_is_from": "the Materials Project"}], "energy_above_that_mixture_meV_per_atom": 69}, "structure": {"cell": {"a": 7.138, "c": 18.541}, "sites": [["K", "9d", 0.5, 0, 0.5], ["Sr", "9e", 0.5, 0, 0], ["Os", "3a", 0, 0, 0], ["O", "6c", 0, 0, 0.2655], ["O", "18h", 0.1278, 0.8722, 0.0576]], "relaxed_in": "r²SCAN", "before_relaxation": {"source": "a calculated one from the Alexandria database", "space_group": "R-3m", "cell": {"a": 7.207, "c": 18.785}, "sites": [["K", "9d", 0.5, 0, 0.5], ["Sr", "9e", 0.5, 0, 0], ["Os", "3a", 0, 0, 0], ["O", "6c", 0, 0, 0.2662], ["O", "18h", 0.1282, 0.8718, 0.0579]]}}, "notes_on_the_results": {"notes": ["The states at the Fermi level are averaged over about 0.1 eV. Its bands overlap so little that this average may be what gives it most of them, so they and the Sommerfeld coefficient are only rough.", "Through its 6 O, Sr shares edges with 4 Sr and 2 Os. Through its 6 O, Os shares edges with 6 Sr. That count leaves out K.", "The magnetic order is undecided, since the lowest states are too close to rank with confidence.", "The Os ions lie on a symmetry axis and, by a rough count from the net moment, may have their d level partly filled. Uniform strains that split it led to no clearly lower state, but no run started from a Jahn–Teller distortion that alternates from ion to ion. So r²SCAN could have missed a gap that needs such a distortion, or an order of the orbitals or charges.", "Any gap is under 0.05 eV, as the valence and conduction bands touch or nearly do.", "With spin–orbit coupling it has no gap, as the valence and conduction bands, of both spins together, overlap by at least 0.05 eV."]}, "run_times": {"relaxation_and_ground_state": ["The learned potential PET-MAD, first guess at the structure, which DFT may not use (15 atoms): 10 s on 4 vCPUs (AMD EPYC).", "r²SCAN single point, 7 runs (15 atoms): from 9 s (100 k-points, light settings) to 25 s (4×4×4 k-mesh, spin-polarised, light settings) on 4 vCPUs (Intel Xeon), summing to 2.0 min.", "r²SCAN single point, 6 runs (spin-polarised): from 13 s (30 atoms, 50 k-points, light settings) to 49 s (30 atoms, 64 k-points, light settings) on 16 vCPUs (Intel Xeon), summing to 2.5 min.", "r²SCAN relaxation (15 atoms, 162 k-points, spin-polarised, 5 steps): 23 s on 16 vCPUs (Intel Xeon).", "r²SCAN single point with band energies, 2 runs (15 atoms, 400 k-points, spin-polarised): 20 s (bands at 18 k-points) and 52 s (bands at 102 k-points) on 16 vCPUs (Intel Xeon).", "r²SCAN single point with density of states (15 atoms, 4×4×4 k-mesh, 8×8×8 k-mesh for the density of states, spin-polarised): 58 s on 16 vCPUs (Intel Xeon).", "r²SCAN+SOC single point with density of states (15 atoms, 4×4×4 k-mesh, 8×8×8 k-mesh for the density of states): 54 s on 16 vCPUs (Intel Xeon).", "r²SCAN+SOC single point with band energies (15 atoms, 4×4×4 k-mesh, bands at 16 k-points): 97 s on 16 vCPUs (Intel Xeon).", "Together these used 2.2 vCPU-hours."]}}